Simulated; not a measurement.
{"formula": "Y3CuGa3Ge2", "space_group": "P-62m", "property": "plasma frequency and Fermi velocity", "method": {"name": "r²SCAN", "program": "The DFT code and BoltzTraP2 26.3.1", "known_error": "In our tests on 28 metals, its plasma frequencies missed the measured ones by 13% in the median and were mostly too high, most of all in the magnets Fe and FeSn, at 1.7 and 2.6 times the measured."}, "notes": ["BoltzTraP2 interpolated the bands from 126 irreducible k-points. The sums over the Fermi surface are at 300 K, without spin–orbit coupling. The plasma frequency is Drude's, unscreened. All electrons are taken to have one mean free path λ, which isn't calculated. Correlations that make electrons heavier are left out."], "structure": {"cell": {"a": 7.021, "c": 4.131}, "sites": [["Y", "3f", 0.3988, 0, 0], ["Cu", "1a", 0, 0, 0], ["Ga", "3g", 0.7674, 0, 0.5], ["Ge", "2d", "1/3", "2/3", 0.5]], "relaxed_in": "r²SCAN", "starting_structure": "a calculated one from the Alexandria database"}, "values": {"plasma_frequency_eV": 3.63, "rms_fermi_velocity_1e5_m_per_s": 5.35, "resistivity_times_mean_free_path_1e-16_ohm_m2": 20.8, "lowest_plasma_frequency_eV": 3.56, "highest_plasma_frequency_eV": 3.66, "resistivity_times_mean_free_path_along_best_axis_1e-16_ohm_m2": 20.0, "resistivity_times_mean_free_path_along_worst_axis_1e-16_ohm_m2": 22.4}, "ground_state": {"method": "r²SCAN", "program": "dft", "energy_above_hull_meV_per_atom": 59, "magnetic_order": "none"}, "notes_on_the_results": {"notes": ["The plasma frequency is 3.66 eV in the ab plane and 3.56 along c, with a root mean square of 3.63. On their own k-mesh, these sums have 0.35 states per eV and atom at the Fermi level.", "The resistivity times λ is 20.0 × 10⁻¹⁶ Ω m² in the ab plane and 22.4 along c, with a harmonic mean of 20.8."]}, "run_times": {"this_property": ["r²SCAN single point with band energies (9 atoms, 360 k-points, bands at 48 k-points): 30 s on 4 vCPUs (AMD EPYC).", "r²SCAN single point with band energies, 2 runs (9 atoms, 360 k-points): 12 s (bands at 126 k-points) and 18 s (bands at 320 k-points) on 16 vCPUs (AMD EPYC).", "BoltzTraP2, band interpolation and Boltzmann transport, 2 runs (9 atoms, 4 bands): 7 s (48 irreducible k-points) and 7 s (126 irreducible k-points) on 4 vCPUs (AMD EPYC).", "Together these used 11 vCPU-minutes."]}}